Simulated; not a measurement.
{"formula": "MgNbVO6", "space_group": "P4_2nm", "property": "orbital make-up of the electronic states", "method": {"name": "r²SCAN, with Löwdin's projections of the states", "program": "our DFT code", "known_error": "In our tests on 61 crystals, our DFT code and VASP agreed within 0.05 eV on a centre and 1 point on a share nine times in ten, but another choice of orbitals often changes a share by 10 to 60% of itself, and typically moves a centre by 0.1 eV, or by 0.3 for an early metal's d and 0.7 for a metal's p."}, "notes": ["Our DFT code projects the states on free atoms' orbitals, made orthogonal by Löwdin's method, and our own script averages over energy, so counts and shares are approximate.", "A shell's centre is the mean energy of the middle 80% of its filled states, over all its element's atoms, and its marks are the means around their 10% and 90% points. Its count includes its share of the bonds, so a formally empty shell has one too.", "What a shell has below the lowest energy that is counted, as in the 2s bands of N, O and F, is left out, so its count can be short.", "Energies are from the valence-band top, and states are counted down to −12 eV. A shell may have gaps between its marks, so its centre is a mean and needn't be a level. Weight in a distant band can pull a mark far out, and the centre too.", "The shares of the highest filled and the lowest empty state are means over any states that are degenerate with them. Those within 0.3 eV can differ, since a flatter band nearby can outweigh that state.", "The rest of the states lies in shells that aren't named, such as most elements' outer s, or in no orbital, as between the atoms. Most metals' empty p shells aren't projected on, so their neighbours' counts and shares take in part of that weight.", "The remaining notes are on the crystal's structure and ground state.", "The gap in r²SCAN is typically 20 to 30% too narrow, by our tests."], "structure": {"cell": {"a": 4.641, "c": 8.901}, "sites": [["Mg", "2a", 0, 0, 0], ["Nb", "2a", 0, 0, 0.3316], ["V", "2a", 0, 0, 0.6673], ["O", "4c", 0.1865, 0.1865, 0.5166], ["O", "4c", 0.198, 0.198, 0.824], ["O", "4c", 0.2104, 0.2104, 0.1809]], "relaxed_in": "r²SCAN", "starting_structure": "a calculated one from the Alexandria database"}, "values": {"filled_shells": {"Nb 4d": {"electrons_per_atom": 2.5, "centre_eV": -4.2, "lower_mark_eV": -5.6, "upper_mark_eV": -2.0}, "V 3d": {"electrons_per_atom": 2.8, "centre_eV": -4.18, "lower_mark_eV": -5.6, "upper_mark_eV": -2.1}, "O 2p": {"electrons_per_atom": 4.9, "centre_eV": -2.86, "lower_mark_eV": -5.2, "upper_mark_eV": -0.9}}, "shares_within_0.3_eV_of_the_valence_band_top_percent": {"O 2p": 98, "V 3d": 1, "the rest": 1}, "shares_within_0.3_eV_of_the_conduction_band_bottom_percent": {"V 3d": 70, "O 2p": 16, "Nb 4d": 13, "the rest": 2}, "shares_of_the_highest_filled_state_percent": {"O 2p": 98, "V 3d": 2, "the rest": 1}, "shares_of_the_lowest_empty_state_percent": {"V 3d": 68, "O 2p": 16, "Nb 4d": 15, "the rest": 1}}, "ground_state": {"method": "r²SCAN", "program": "our DFT code", "energy_above_hull_meV_per_atom": 101, "magnetic_order": "none"}, "run_times": {"this_property": ["Our DFT code, r²SCAN single point with density of states (18 atoms, 108 k-points, 1,008-point k-mesh for the density of states): 32 s on 16 vCPUs (AMD EPYC)."]}}